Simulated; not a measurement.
{"formula": "Au2Zn2In", "space_group": "P4/mbm", "property": "optical response and colour of a metal", "method": {"name": "r²SCAN", "program": "dft", "known_error": "In our tests on 21 metals, its reflectance near 633 nm missed the measured one by 4 percentage points in the median, but by 19 to 28 in copper, TiN and AuAl₂, and in an earlier test by 38 in VN."}, "notes": ["The spectrum is that of independent particles, without local fields or spin–orbit coupling. The free electrons' damping isn't calculated, but taken as 0.1 eV. The transitions between bands are smeared by 0.1 eV, and their lifetimes, which would smooth peaks and dips, are left out.", "A reflectance is a flat surface's at normal incidence, and the colour is that of its mirror reflection in daylight. They and ε are means over polarisations. The film is free-standing and has that mean ε, and the sunlight is AM1.5G. The sphere is far smaller than the wavelength, and a value for a range is a mean over photon energy.", "r²SCAN puts the filled d bands of Au too high, so any transitions from them begin too low, in a true metal by some tenths of an eV.", "The lowest plasmon is taken as the first energy at which ε₁ rises through zero with an ε₂ under 2, or under 5 if that zero is sharp. The strongest peak of energy loss can lie far higher. Over 8 eV ε₁ often grazes zero, so the plasmon can be many eV wide, and another zero could have counted. Its energy hasn't been tested against measurement."], "values": {"unscreened_plasma_energy_of_free_electrons_eV": 7.21, "polarisation_of_plasmon_and_onset": "none, as they are those of the mean ε", "lowest_plasmon_eV": 10.17, "interband_onset_eV": null, "reflectance_percent": {"450 nm": 81, "550 nm": 80, "633 nm": 81, "650 nm": 82}, "permittivity_at_633_nm": {"ε1": -29, "ε2": 22}, "interband_ε2": {"0.5 eV": 152, "0.75 eV": 78, "1 eV": 54, "1.25 eV": 48, "1.5 eV": 38, "2 eV": 20, "3 eV": 6.6, "5 eV": 3.0}, "plasmonic_quality_−ε1/ε2_at_633_nm": 1.3, "colour_CIELAB": {"L*": 92, "a*": 0, "b*": 0, "C*": 0}, "sunlight_absorbed_by_an_opaque_piece_percent": 18, "daylight_through_a_10_nm_film_percent": 16, "width_of_hyperbolic_range_eV": 0.0, "absorption_of_a_small_sphere_in_water_um2_per_um3": {"400 to 700 nm": 7.9, "700 to 1350 nm": 2.0}, "mean_interband_ε2_from_800_to_2500_nm": 69}, "structure": {"cell": {"a": 7.871, "c": 2.895}, "sites": [["Au", "4g", 0.1689, 0.6689, 0], ["Zn", "4h", 0.3733, 0.8733, 0.5], ["In", "2a", 0, 0, 0]], "relaxed_in": "r²SCAN", "starting_structure": "a calculated one from the Alexandria database"}, "ground_state": {"method": "r²SCAN", "program": "dft", "energy_above_hull_meV_per_atom": 84, "magnetic_order": "none"}, "notes_on_the_results": {"notes": ["With the transitions between bands, the lowest plasmon lies at 10.17 eV, where the mean ε₁ rises through zero and ε₂, with the free electrons' part, is 1.8.", "Up to 8 eV, the mean ε₂ of the transitions between bands has a local peak of 157 at 0.5 eV. It is already over 1 at 0.3 eV, the lowest energy that is looked at, so no onset is given. A clear window, in which it stays under 1 just above the plasmon, is looked for only where the plasmon lies under 5 eV.", "At 633 nm, depending on the polarisation, it reflects 83% across c and 78% along c, a contrast of 5 points.", "Between 0.5 and 5 eV, a small sphere of it in water absorbs with its most prominent peak at 4.78 eV, where its cross-section for each volume is 170 μm² per μm³ and ε is −3.2 + 2.7i. The sphere's plasmon needs ε₁ near −3.5 and a small ε₂."]}, "run_times": {"this_property": ["r²SCAN single point with independent-particle optics (10 atoms, 324 k-points, 131 bands, k·p interpolation between the k-points): 2.8 min on 4 vCPUs (Intel Xeon)."]}}